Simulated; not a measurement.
{"formula": "CrTaMoO6", "space_group": "C2/c", "property": "electric field gradients and quadrupole couplings", "method": {"name": "r²SCAN+U (U = 1 eV on Cr and 2.7 eV on Mo)", "program": "dft", "known_error": "In our tests on 74 crystals, none a known magnet or with a U, 83 quadrupole couplings lay typically 10% from the measured ones, but small ones can be far off, and in four salts with nearly degenerate d orbitals Fe's Mössbauer splittings were mostly 1.6 to 3 times too large."}, "notes": ["The gradients are for atoms at rest. Vzz is the tensor's principal value of largest size. A coupling is the size of eQVzz/h, for the isotope's tabulated quadrupole moment Q (Stone, IAEA, INDC(NDS)-0833, 2021). A site's number counts its element's sites in the structure's order.", "Spin–orbit coupling is left out, which can move the gradients at and beside Ta. In our tests it moved some heavy elements' by next to nothing, and Bi's in Bi₂Se₃ by over half.", "The gradients are those of the magnetic state, whose order, uneven filling of the orbitals or slight distortion can give a site a gradient or an asymmetry that the structure's symmetry forbids. Where it makes a site's atoms differ, the largest is given. An NQR line leaves out the hyperfine field of that order, which would split it.", "The remaining notes are on the crystal's structure and ground state.", "The gap in r²SCAN+U may be too narrow, but a U on Mo or W can also open a gap in a crystal that is really a metal.", "r²SCAN+U can choose the wrong magnetic order, or give one to a crystal that really has none.", "With a U, an order of the d orbitals can distort a crystal far more than it really does."], "caution": "Some of these results are doubtful; see the notes after them.", "values": {"sites": {"Cr": {"Vzz_1e21_V_per_m2": -0.33, "asymmetry": 0.06, "isotope": "53Cr", "quadrupole_coupling_size_MHz": 1.2, "highest_NQR_line_MHz": 0.598}, "Ta": {"Vzz_1e21_V_per_m2": 11.1, "asymmetry": 0.35, "isotope": "181Ta", "quadrupole_coupling_size_MHz": 852, "highest_NQR_line_MHz": 180}, "Mo": {"Vzz_1e21_V_per_m2": 10.7, "asymmetry": 0.94, "isotope": "95Mo", "quadrupole_coupling_size_MHz": 5.71, "highest_NQR_line_MHz": 1.53}, "O1": {"Vzz_1e21_V_per_m2": 5.38, "asymmetry": 0.77, "Vzz_axis": "at 70° to its shortest bond (to Ta)", "isotope": "17O", "quadrupole_coupling_size_MHz": 3.33, "highest_NQR_line_MHz": 0.916}, "O2": {"Vzz_1e21_V_per_m2": 4.87, "asymmetry": 0.7, "Vzz_axis": "at 26° to its shortest bond (to Cr)", "isotope": "17O", "quadrupole_coupling_size_MHz": 3.02, "highest_NQR_line_MHz": 0.839}, "O3": {"Vzz_1e21_V_per_m2": 4.83, "asymmetry": 0.66, "Vzz_axis": "at 30° to its shortest bond (to Cr)", "isotope": "17O", "quadrupole_coupling_size_MHz": 2.99, "highest_NQR_line_MHz": 0.837}}}, "structure": {"cell": {"a": 5.058, "b": 8.674, "c": 8.996, "beta": 90.98}, "sites": [["Cr", "4e", 0, 0.3325, 0.25], ["Ta", "4e", 0, 0.6632, 0.25], ["Mo", "4a", 0, 0, 0], ["O", "8f", 0.1604, 0.4977, 0.6311], ["O", "8f", 0.1624, 0.1654, 0.632], ["O", "8f", 0.1651, 0.1682, 0.1299]], "relaxed_in": "r²SCAN+U (U = 1 eV on Cr and 2.7 eV on Mo)", "starting_structure": "a calculated one from the Alexandria database"}, "ground_state": {"method": "r²SCAN+U", "program": "dft", "energy_above_hull_meV_per_atom": 68, "magnetic_order": "ferromagnetic"}, "notes_on_the_results": {"notes": ["By Löwdin's projections, O1's p orbital along the axis of Vzz holds 1.59 electrons, and the two across it 1.69 each on average; O2's p orbital along the axis of Vzz holds 1.60 electrons, and the two across it 1.69 each on average; O3's p orbital along the axis of Vzz holds 1.60 electrons, and the two across it 1.69 each on average. These counts move charge from anions to cations, so they compare only between sites with like neighbours, and to about 0.03 electron. In our tests an imbalance of under 0.2 electron followed the gradient poorly.", "Where the asymmetry is near 1, Vzz's sign and axis say little.", "The remaining notes are on the crystal's structure and ground state.", "The crystal's relaxation began in space group P-31c with 18 atoms in the primitive cell, and didn't keep that symmetry.", "The gap depends on the magnetic order: on the k-points of the final runs in r²SCAN+U, an order with opposed spins at +2.0 meV per Cr or Mo atom has a gap about 0.4 eV wider than the given order's.", "The electrons with a U may settle in several states, and this is the lowest that a search found in this cell."]}, "run_times": {"this_property": ["r²SCAN+U single point with electric field gradients (36 atoms, 90 k-points, spin-polarised): 69 s on 16 vCPUs (AMD EPYC).", "r²SCAN+U single point (36 atoms, 90 k-points, spin-polarised): 82 s on 16 vCPUs (AMD EPYC).", "Together these used 40 vCPU-minutes."]}}